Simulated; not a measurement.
{"formula": "Li3PaBr8", "space_group": "R-3m", "property": "relaxed structure and formation energy", "method": {"name": "r²SCAN+rVV10", "program": "dft", "known_error": "On compounds of Pa to Cm in our tests, with or without rVV10, it missed over 50 measured formation enthalpies by 0.07 to 0.08 eV per atom and 147 volumes by 2.2% on average. Its competing phases and elements may have used any of our builds. Put on one zero, their energies agreed within 0.13 meV per atom in nine of ten, but about one magnetic run in fifty ended in another state."}, "notes": ["A learned potential took the relaxation's first steps, and DFT finished it. No distortion of lower symmetry was looked for, except any that an order of spins or orbitals brings, so the crystal may be unstable against one.", "The values with spin–orbit coupling rest on a further run, with no atom moved. All the others leave it out. With Pa to Cm we haven't tested the coupling's effect on the formation energy against measurement, and it can differ much between functionals and between programs.", "The hull is built from a list of measured and predicted phases of these elements, in the same method. Most of those were relaxed by a learned potential and then loosely by DFT, which in a few left the potential's cell as it was.", "In our tests the cohesive energies of Th to Cm missed by up to 1 eV per atom.", "A label such as Br1 counts that element's sites, in the structure's order.", "The formation energy is relative to bcc Li, tetragonal Pa and solid Br₂.", "Our list of phases has no other structure of this formula, so none was compared.", "Few compounds of Pa have been made, so a missing competing phase is likelier than usual.", "Protactinium has no stable isotope, so this crystal is radioactive.", "Where empty 5f levels set the gap, that in r²SCAN+rVV10 can be far narrower than a hybrid functional's, and we haven't tested it against measurement.", "With spin–orbit coupling a gap in r²SCAN+rVV10 is usually too narrow, so it needn't be nearer the real one than the gap without."], "values": {"formation_energy_eV_per_atom": -1.611, "energy_above_hull_meV_per_atom": 50, "cohesive_energy_eV_per_atom": 3.58, "band_gap_eV": 1.43, "gap_is_direct": false, "least_direct_gap_eV": 1.44, "density_g_per_cm3": 4.4, "volume_Å3_per_atom": 28.05, "magnetic_order": "none", "formation_energy_with_spin_orbit_eV_per_atom": -1.617, "band_gap_with_spin_orbit_eV": 1.24, "least_direct_gap_with_spin_orbit_eV": 1.24, "dimensions_of_bonding": 2, "is_polar": false, "nearest_neighbours_Å": {"Li–Br": 2.59, "Pa–Br": 2.71}, "neighbours": {"Li": "6 Br (2 at 2.59 and 4 at 2.83 Å) [LiBr₆ octahedron, angles 86 to 94°]", "Pa": "6 Br at 2.71 Å [PaBr₆ octahedron]", "Br1": "3 Li at 2.59 Å", "Br2": "1 Pa at 2.71 Å and 2 Li at 2.83 Å"}, "shortest_distances_of_other_pairs_Å": {"Li–Li": 3.96, "Li–Pa": 3.96}, "lowest_mixture_of_other_formulas": [{"formula": "LiPaBr6", "space_group": "C2", "share_of_atoms": 0.667, "formation_energy_eV_per_atom": -1.623, "structure_is_by_analogy": true}, {"formula": "LiBr", "space_group": "Fm-3m", "share_of_atoms": 0.333, "formation_energy_eV_per_atom": -1.736, "structure_is_from": "the Materials Project"}], "energy_above_that_mixture_meV_per_atom": 50}, "structure": {"cell": {"a": 7.91, "c": 18.634}, "sites": [["Li", "9d", 0.5, 0, 0.5], ["Pa", "3b", 0, 0, 0.5], ["Br", "6c", 0, 0, 0.2323], ["Br", "18h", 0.1594, 0.8406, 0.5862]], "relaxed_in": "r²SCAN+rVV10", "before_relaxation": {"source": "a calculated one from the Alexandria database", "space_group": "R-3m", "cell": {"a": 8.164, "c": 20.57}, "sites": [["Li", "9d", 0.5, 0, 0.5], ["Pa", "3b", 0, 0, 0.5], ["Br", "6c", 0, 0, 0.2208], ["Br", "18h", 0.155, 0.845, 0.5787]]}}, "notes_on_the_results": {"notes": ["Through its 6 Br, Li shares edges with 4 Li and 2 Pa. Through its 6 Br, Pa shares edges with 6 Li.", "The strongest bonds, judged by their lengths, form layers, and the shortest contact between those is Br–Br at 3.83 Å.", "No moments survive from a start with parallel spins.", "The band gap is indirect, from a point near k = (0.19, 0.19, 0) to Γ. At their nearest, the two edges' k-points lie 0.30 Å⁻¹ apart. The least direct gap lies at a point near k = (0.14, 0.14, 0). Here k is in the reciprocal axes of the conventional cell."]}, "run_times": {"relaxation_and_ground_state": ["The learned potential PET-MAD, first guess at the structure, which DFT may not use (12 atoms): 16 s on 4 vCPUs (AMD EPYC).", "r²SCAN+rVV10 single point, 2 runs (12 atoms, 3×3×3 k-mesh): 9 s and 11 s (spin-polarised) on 4 vCPUs (Intel Xeon).", "r²SCAN+rVV10 relaxation (12 atoms, 3×3×3 k-mesh, 7 steps): 22 s on 4 vCPUs (Intel Xeon).", "r²SCAN+rVV10 relaxation (12 atoms, 5×5×5 k-mesh, 2 steps): 5 s on 16 vCPUs (Intel Xeon).", "r²SCAN+rVV10 single point with band energies (12 atoms, 3×3×3 k-mesh, bands at 40 k-points): 9 s on 16 vCPUs (Intel Xeon).", "r²SCAN+rVV10 single point with band energies (12 atoms, 3×3×3 k-mesh, bands at 13 k-points): 11 s on 4 vCPUs (Intel Xeon).", "r²SCAN+rVV10+SOC single point with band energies, 2 runs (12 atoms, 3×3×3 k-mesh): 9 s (bands at 9 k-points) and 10 s (with a search for the band edges over many further k-points) on 16 vCPUs (Intel Xeon).", "Together these used 13 vCPU-minutes."]}}